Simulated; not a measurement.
{"formula": "TiVGeN", "space_group": "P-3m1", "property": "altermagnetism and spin splitting", "method": {"name": "r²SCAN", "program": "dft", "known_error": "Its classing of a given order agreed with a second analysis for all 137 antiferromagnets in our tests, so it is as sure as the calculated order and structure."}, "notes": ["In the calculated order, spins are opposed in all of the V–V pairs at 2.69 Å and in none at 3.03 Å. The real crystal's pattern can be another."], "caution": "The crystal's structure or ground state is in some doubt; see the notes after the results.", "structure": {"cell": {"a": 3.025, "c": 12.403}, "sites": [["Ti", "2d", "1/3", "2/3", 0.0922], ["V", "2d", "1/3", "2/3", 0.4177], ["Ge", "2d", "1/3", "2/3", 0.7414], ["N", "1a", 0, 0, 0], ["N", "1b", 0, 0, 0.5]], "relaxed_in": "r²SCAN", "starting_structure": "a calculated one from the Open Quantum Materials Database"}, "values": {"is_altermagnet": false, "largest_spin_moment_within_a_sphere_μB": 0.82}, "ground_state": {"method": "r²SCAN", "program": "dft", "energy_above_hull_meV_per_atom": 95, "magnetic_order": "antiferromagnetic"}, "notes_on_the_results": {"notes": ["It isn't an altermagnet, since an inversion takes one spin's atoms to the other's, which makes the two spins' bands the same at every k-point. None of the orders that were searched is one.", "The remaining notes are on the crystal's structure and ground state.", "DFT often gives a metal weak moments that the real one lacks, so this one's may not be real."]}}